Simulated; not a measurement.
{"formula": "FePdSb6", "space_group": "C2/m", "property": "Mössbauer parameters", "of": {"nucleus": "121Sb"}, "method": {"name": "r²SCAN", "program": "dft", "known_error": "These runs use's own PAW data, which differ from the ground state's."}, "notes": ["The parameters are for atoms at rest. Velocities are for the γ ray of 37.13 keV. The coupling is eQVzz, for the ground level's tabulated quadrupole moment Q of −543 mb (Stone, IAEA, INDC(NDS)-0833, 2021). A site's number counts its element's sites in the structure's order.", "Spin–orbit coupling is left out, which can move the gradients at and beside Sb. In our tests it moved some heavy elements' by next to nothing, and Bi's in Bi₂Se₃ by over half.", "Where the asymmetry is near 1, the signs and Vzz's axis say little."], "caution": "The crystal's structure or ground state is in some doubt; see the notes after the results.", "structure": {"cell": {"a": 13.046, "b": 9.224, "c": 9.251, "beta": 134.79}, "sites": [["Fe", "4e", 0.25, 0.25, 0], ["Pd", "4f", 0.25, 0.25, 0.5], ["Sb", "4i", 0.1506, 0, 0.3021], ["Sb", "4i", 0.1738, 0, 0.0145], ["Sb", "8j", 0.0098, 0.3436, 0.8483], ["Sb", "8j", 0.1553, 0.1622, 0.6657]], "relaxed_in": "r²SCAN", "starting_structure": "a calculated one from the Materials Project"}, "values": {"sites": {"Sb1": {"isomer_shift_mm_per_s": -1.04, "quadrupole_coupling_mm_per_s": -1.78, "Vzz_1e21_V_per_m2": 4.07, "asymmetry": 0.91, "Vzz_axis": "at 78° to its shortest bond (to Pd)"}, "Sb2": {"isomer_shift_mm_per_s": -0.67, "quadrupole_coupling_mm_per_s": 12.82, "Vzz_1e21_V_per_m2": -29.2, "asymmetry": 0.52, "Vzz_axis": "along b"}, "Sb3": {"isomer_shift_mm_per_s": -0.8, "quadrupole_coupling_mm_per_s": 8.73, "Vzz_1e21_V_per_m2": -19.9, "asymmetry": 0.31, "Vzz_axis": "towards a neighbouring Fe"}, "Sb4": {"isomer_shift_mm_per_s": -0.78, "quadrupole_coupling_mm_per_s": 8.29, "Vzz_1e21_V_per_m2": -18.9, "asymmetry": 0.41, "Vzz_axis": "towards a neighbouring Fe"}}, "mean_isomer_shift_mm_per_s": -0.81}, "ground_state": {"method": "r²SCAN", "program": "dft", "energy_above_hull_meV_per_atom": 0, "magnetic_order": "none"}, "notes_on_the_results": {"notes": ["By Löwdin's projections in the DFT code, Sb2's valence shell holds 1.70 s and 3.28 p electrons, of which the p orbital along the axis of Vzz holds 1.25 electrons, and the two across it 1.01 each on average; Sb3's valence shell holds 1.71 s and 3.28 p electrons, of which the p orbital along the axis of Vzz holds 1.19 electrons, and the two across it 1.04 each on average; Sb4's valence shell holds 1.71 s and 3.28 p electrons, of which the p orbital along the axis of Vzz holds 1.19 electrons, and the two across it 1.05 each on average. These counts move charge from anions to cations, so they compare only between sites with like neighbours, and to about 0.03 electron. In our tests such counts followed large changes of a gradient, but not always those of about 10%. In a few test crystals an s electron was worth about −19 mm/s of shift, and a p electron +1.", "The isomer shift is against InSb, from the density at the nucleus by a straight line that is fitted to the measured shifts of 16 sites. How well it ranks similar crystals hasn't been tested.", "The remaining notes are on the crystal's structure and ground state.", "The ground state's bands, in r²SCAN, touch or overlap only slightly, and that functional can close a real gap."]}, "run_times": {"this_property": ["r²SCAN single point with electric field gradients (16 atoms, 500 k-points): 74 s on 16 vCPUs (Intel Xeon).", "r²SCAN single point with electric field gradients on a coarser k-mesh as a check (16 atoms, 252 k-points): 1.7 min on 4 vCPUs (Intel Xeon).", "r²SCAN single point (16 atoms, 105 k-points): 35 s on 16 vCPUs (Intel Xeon).", "Together these used 36 vCPU-minutes."]}}